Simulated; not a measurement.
{"formula": "C36H42Cr", "space_group": "C2", "property": "band gap and magnetic moments under pressure", "method": {"name": "r²SCAN+rVV10, from cells of slightly less and more volume with the shape and atoms relaxed, at 0 K", "program": "dft", "known_error": "In our tests of r²SCAN on nine mostly stiff crystals without moments, the gap's dE/d ln V was on average 1.0 eV from the measured one and its dE/dP 7 meV per GPa, though a soft crystal's error per GPa can be many times that, and those tests say nothing of a magnet's slopes."}, "notes": ["Its molecules, chains or layers are only weakly bound to one another, so the modulus, and any slope per GPa, is rough.", "The remaining notes are on the crystal's structure and ground state.", "Without a U, the gap in r²SCAN+rVV10 of a compound with moments on an open d shell can be several times too narrow.", "r²SCAN+rVV10 can choose the wrong magnetic order, or give one to a crystal that really has none."], "caution": "Some of these results are doubtful; see the notes after them.", "structure": {"cell": {"a": 18.01, "b": 8.257, "c": 10.209, "beta": 118.91}, "sites": [["Cr", "2a", 0, -0.0032, 0], ["C", "4c", 0.0105, 0.1468, 0.6964], ["C", "4c", 0.0116, 0.3888, 0.8439], ["C", "4c", 0.0293, 0.3281, 0.7188], ["C", "4c", 0.0494, 0.0545, 0.8442], ["C", "4c", 0.0883, 0.7998, 0.0733], ["C", "4c", 0.0979, 0.1455, 0.9771], ["C", "4c", 0.1015, 0.3259, 0.9551], ["C", "4c", 0.1008, 0.803, 0.3749], ["C", "4c", 0.1194, 0.7866, 0.5227], ["C", "4c", 0.1253, 0.3574, 0.8278], ["C", "4c", 0.1251, 0.9292, 0.1757], ["C", "4c", 0.1316, 0.0877, 0.1257], ["C", "4c", 0.1479, 0.907, 0.3348], ["C", "4c", 0.1516, 0.5325, 0.8268], ["C", "4c", 0.1897, 0.2494, 0.8157], ["C", "4c", 0.1874, 0.8703, 0.6356], ["C", "4c", 0.2162, 0.99, 0.4491], ["C", "4c", 0.236, 0.9711, 0.5979], ["H", "4c", 0.0005, 0.393, 0.6119], ["H", "4c", 0.0076, 0.5201, 0.8477], ["H", "4c", 0.0361, 0.0969, 0.6269], ["H", "4c", 0.0414, 0.3342, 0.1492], ["H", "4c", 0.0582, 0.1285, 0.3673], ["H", "4c", 0.0466, 0.7393, 0.2884], ["H", "4c", 0.0684, 0.9325, 0.835], ["H", "4c", 0.0781, 0.6868, 0.1162], ["H", "4c", 0.0802, 0.709, 0.5498], ["H", "4c", 0.1033, 0.7831, 0.9838], ["H", "4c", 0.1031, 0.6202, 0.8138], ["H", "4c", 0.138, 0.3898, 0.0612], ["H", "4c", 0.157, 0.1805, 0.2117], ["H", "4c", 0.1651, 0.5499, 0.7344], ["H", "4c", 0.1788, 0.1211, 0.8241], ["H", "4c", 0.1881, 0.2693, 0.7083], ["H", "4c", 0.2098, 0.5608, 0.9298], ["H", "4c", 0.2021, 0.8564, 0.7513], ["H", "4c", 0.2109, 0.5378, 0.3159], ["H", "4c", 0.2538, 0.2794, 0.9032], ["H", "4c", 0.2546, 0.0704, 0.4222]], "relaxed_in": "r²SCAN+rVV10", "starting_structure": "a measured one from the Crystallography Open Database"}, "values": {"gap_slope_with_pressure_meV_per_GPa": 17.6, "gap_slope_with_log_volume_eV": -0.18, "least_direct_gap_slope_with_log_volume_eV": -0.3, "log_moment_slope_with_log_volume": null, "hydrostatic_bulk_modulus_GPa": 10.1}, "ground_state": {"method": "r²SCAN+rVV10", "program": "dft", "energy_above_hull_meV_per_atom": 158, "band_gap_eV": 2.29, "magnetic_order": "ferromagnetic", "kind_of_order_is_decided_in_this_method": false}, "notes_on_the_results": {"notes": ["With 2% less and more volume (steps of 0.02 in ln V), and the shape and atoms relaxed, in the same magnetic order, the pressure changes by +0.22 and −0.18 GPa, which is a bulk modulus of 10.1 GPa. Each 1% of volume changes a by 0.28%, b by 0.36% and c by 0.15%, and the angles too.", "The r²SCAN+rVV10 gap changes by +4 meV when squeezed and by −3 meV when stretched, so dE/d ln V is −0.18 eV and dE/dP is 17.6 meV per GPa.", "The least direct gap changes by +6 meV when squeezed and by −6 meV when stretched, so its dE/d ln V is −0.30 eV and its dE/dP is 30.0 meV per GPa.", "The moments are too weak for a slope, at 0.037 μB per atom. From the squeezed cell to the stretched one, the integral of the spin density's size is 0.037, 0.037 and 0.037 μB per atom.", "A slope of under 1 eV in the volume is within the method's error, so even its sign is unsure.", "The remaining notes are on the crystal's structure and ground state.", "The magnetic order is undecided, since the lowest states are too close to rank with confidence. The spins lie 8.3 Å or more apart and hardly couple, so they would be paramagnetic at all but the lowest temperatures."]}, "run_times": {"this_property": ["r²SCAN+rVV10 relaxation in a fixed cell, 9 runs (79 atoms, 72 k-points, spin-polarised): from 2.1 min (1 step) to 9.4 min (10 steps) on 16 vCPUs (Intel Xeon), summing to 47 min.", "r²SCAN+rVV10 single point with band energies, 3 runs (79 atoms, 72 k-points, bands at 29 k-points, spin-polarised): 1.9 to 2.9 min each on 16 vCPUs (Intel Xeon), summing to 7.0 min.", "Together these used 14 vCPU-hours."]}}